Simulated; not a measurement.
{"material": "amorphous W₆₂Al₂₁Ti₁₇", "family": "amorphous metals", "design": {"base": "W", "second": "Ti", "second_percent": 17, "third": "Al", "third_percent": 21, "fourth": null, "fourth_percent": 0}, "nominal_atomic_percent": {"Al": 21.0, "Ti": 17.0, "W": 62.0}, "method": "One cell of this glass, which learned potentials quenched from the melt and DFT then relaxed. One cell's values scatter about the glass's. So fast a quench leaves more disorder than a real glass has, and the composition may really crystallise or unmix. VASP then calculated the cells in r²SCAN at one k-point, without spin. A cell counts as relaxed if no force is over 0.15 eV/Å. For the moduli, our DFT code relaxed the atoms of this cell further, to a tolerance of 0.01 eV/Å, in r²SCAN at one k-point, at VASP's volume and with spin treated as in VASP. No atom moved by more than 0.02 Å. Our DFT code then relaxed the atoms again under each of six strains, at ±1%. A cell gives no moduli if an atom then moves by over 0.15 Å. One k-point is coarse for a metal, so a finer mesh could move the moduli either way. The moduli are Voigt's averages, an upper bound. Neighbours are counted within the mean of their solid-angle shells, and their means are over the atoms. The mean bond length averages each kind of bond's median. The formation energy is from the elements' crystals and molecules, whose runs had their own cutoff and k-meshes, with no correction.", "check_against_measurements": {"summary": "Against measurements on amorphous metals, this method's mean error, and its root-mean-square error in a change, were: density 3% high and 9% (31 cases); Young's modulus 9% low and 17% (58 cases, and 2 with no value). Over amorphous materials of all sorts, they were 1% high and 2% for 50 bond lengths, and 1% high and 13% for 53 coordination numbers. No formation energy or thermal conductivity was compared. Magnetisations were compared almost only for alloys rich in Fe, Co and Ni. The spins start parallel, so a dilute alloy can keep a moment here and really be no ferromagnet, as Co₄₅Y₅₅ did, with 0.12 T. Moduli for which DFT relaxed the atoms under strain, as here, weren't compared with measurements. In those that were, a learned potential proposed how the atoms shift, which relaxes them less fully, and so gives stiffer values. So this record's method is probably further below measured moduli, on average, than that comparison shows.", "properties": {"density": {"bar": "missed, with an error in a change of 9%, against a bar of 5.5% and 80% for predicting no change", "least_change_taken_as_resolved": "10%"}, "Young's modulus": {"bar": "unchecked", "least_change_taken_as_resolved": "22%"}}}, "atoms_in_the_cell": {"Al": 20, "Ti": 17, "W": 61}, "density_g_per_cm3": 13.223, "youngs_modulus_gpa": 160.875, "mean_coordination": 12.878, "mean_bond_length_angstrom": 2.872, "formation_energy_ev_per_atom": 0.152, "bulk_modulus_gpa": 206.409, "shear_modulus_gpa": 58.709, "failures": [], "structure_from_the_learned_potential": {"cubic_cell_side_angstrom": 11.551, "positions_angstrom": {"Al": [[10.215, 2.067, 8.753], [2.247, 3.382, 3.448], [7.73, 5.077, 1.118], [10.56, 6.448, 8.811], [6.638, 8.969, 9.514], [4.502, 5.241, 9.704], [3.345, 9.793, 1.983], [6.983, 4.557, 10.257], [0.743, 0.611, 0.703], [10.263, 4.311, 5.988], [8.697, 2.696, 4.449], [10.171, 11.086, 7.506], [10.317, 10.694, 0.471], [3.34, 5.641, 7.186], [4.574, 10.783, 6.184], [4.678, 4.697, 1.043], [10.242, 7.842, 3.662], [3.044, 7.146, 11.191], [5.039, 0.436, 1.15], [2.192, 4.449, 10.615]], "Ti": [[1.542, 3.724, 5.899], [10.311, 0.85, 2.772], [2.53, 0.731, 2.497], [1.323, 9.429, 0.237], [0.917, 1.465, 7.439], [4.591, 2.543, 10.255], [8.864, 8.569, 8.376], [7.935, 0.215, 0.764], [1.662, 6.721, 9.006], [3.354, 1.557, 5.656], [8.685, 0.214, 5.21], [5.985, 7.047, 11.495], [6.152, 9.344, 2.13], [9.628, 6.769, 6.175], [1.101, 2.148, 10.133], [6.696, 2.599, 0.577], [4.619, 2.523, 2.907]], "W": [[4.449, 7.623, 8.872], [5.86, 4.024, 7.791], [8.158, 9.209, 11.542], [10.042, 1.665, 11.338], [6.223, 1.671, 5.324], [0.281, 11.271, 9.686], [1.81, 10.573, 6.933], [7.588, 2.054, 9.595], [1.24, 7.641, 2.384], [3.015, 0.004, 11.048], [3.093, 8.235, 6.673], [9.03, 2.955, 1.817], [0.795, 6.138, 6.676], [2.248, 9.313, 9.378], [7.465, 7.669, 4.473], [4.564, 10.231, 8.61], [0.933, 8.244, 5.044], [10.584, 1.774, 5.918], [8.194, 2.214, 7.055], [1.946, 5.242, 1.666], [0.373, 10.115, 2.636], [7.41, 4.723, 5.756], [10.528, 8.22, 1.031], [4.705, 11.428, 3.679], [8.182, 7.43, 1.942], [8.832, 11.09, 9.796], [2.504, 10.263, 4.432], [5.418, 1.533, 7.792], [8.878, 5.296, 3.706], [8.881, 9.997, 2.86], [10.888, 8.813, 10.026], [0.4, 4.207, 8.485], [1.018, 1.103, 4.539], [4.585, 8.573, 4.324], [0.312, 6.208, 11.22], [0.241, 5.71, 4.169], [6.865, 6.447, 8.411], [8.715, 4.575, 8.232], [7.125, 0.95, 2.988], [5.912, 6.138, 3.145], [6.742, 10.313, 4.711], [10.42, 5.601, 1.643], [0.31, 3.273, 0.999], [6.104, 11.516, 10.35], [0.032, 8.641, 7.481], [9.788, 4.207, 10.67], [8.745, 6.712, 10.74], [11.093, 10.572, 5.049], [3.038, 0.7, 8.577], [11.137, 3.333, 3.524], [3.035, 3.321, 8.15], [7.236, 11.042, 7.548], [6.283, 8.721, 6.845], [4.518, 4.055, 5.34], [2.987, 6.074, 4.499], [5.433, 6.491, 6.036], [4.654, 9.404, 11.269], [2.928, 2.504, 0.758], [3.886, 7.201, 2.078], [9.068, 9.253, 5.79], [6.688, 3.705, 3.207]]}}, "structure_relaxed_by_dft": {"cubic_cell_side_angstrom": 11.643, "positions_angstrom": {"Al": [[10.327, 2.201, 8.83], [2.23, 3.396, 3.396], [7.806, 5.096, 1.184], [10.629, 6.517, 8.926], [6.745, 9.087, 9.625], [4.605, 5.372, 9.684], [3.304, 9.773, 2.035], [7.022, 4.642, 10.404], [0.774, 0.617, 0.695], [10.441, 4.139, 6.176], [8.787, 2.657, 4.544], [10.179, 11.09, 7.548], [10.424, 10.763, 0.462], [3.322, 5.732, 7.256], [4.474, 10.884, 6.253], [4.797, 4.727, 1.02], [10.324, 7.854, 3.746], [3.064, 7.236, 11.261], [5.116, 0.386, 1.167], [2.334, 4.543, 10.644]], "Ti": [[1.636, 3.879, 5.884], [10.328, 0.763, 2.793], [2.65, 0.689, 2.446], [1.347, 9.522, 0.124], [0.942, 1.881, 7.498], [4.646, 2.512, 10.281], [8.942, 8.593, 8.456], [8.01, 0.202, 0.793], [1.642, 6.898, 9.062], [3.265, 1.566, 5.633], [8.717, 0.145, 5.173], [6.036, 7.145, 11.577], [6.149, 9.37, 2.129], [9.625, 6.711, 6.272], [1.136, 2.249, 10.264], [6.736, 2.597, 0.611], [4.67, 2.525, 2.959]], "W": [[4.467, 7.839, 8.966], [6.016, 3.985, 7.928], [8.263, 9.256, 0.047], [10.175, 1.674, 11.428], [6.258, 1.734, 5.399], [0.242, 11.383, 9.717], [1.368, 10.933, 6.844], [7.708, 2.174, 9.704], [1.264, 7.632, 2.321], [3.066, 0.084, 11.072], [3.032, 8.369, 6.74], [9.099, 2.945, 1.854], [0.74, 6.243, 6.694], [2.292, 9.445, 9.28], [7.459, 7.671, 4.54], [4.745, 10.489, 8.733], [1.071, 8.283, 4.993], [10.726, 1.482, 5.879], [8.276, 2.058, 7.155], [2.114, 5.293, 1.609], [0.389, 10.147, 2.598], [7.514, 4.687, 5.859], [10.628, 8.255, 1.048], [4.735, 11.476, 3.723], [8.234, 7.447, 2.016], [8.921, 11.179, 9.89], [2.433, 10.427, 4.503], [5.388, 1.505, 7.853], [9.005, 5.292, 3.781], [8.968, 9.992, 2.868], [10.972, 8.894, 10.114], [0.529, 4.391, 8.618], [0.969, 1.134, 4.292], [4.571, 8.655, 4.458], [0.327, 6.209, 11.33], [0.275, 5.702, 4.155], [6.915, 6.5, 8.488], [8.766, 4.609, 8.34], [7.176, 0.986, 3.026], [5.92, 6.154, 3.212], [6.722, 10.351, 4.759], [10.52, 5.615, 1.658], [0.316, 3.268, 1.107], [6.259, 0.021, 10.464], [0.017, 8.705, 7.485], [9.85, 4.266, 10.816], [8.827, 6.742, 10.893], [11.072, 10.437, 5.008], [2.875, 0.596, 8.562], [11.178, 3.316, 3.612], [3.113, 3.309, 8.156], [7.324, 11.164, 7.61], [6.234, 8.805, 6.947], [4.577, 4.091, 5.395], [3.04, 6.143, 4.52], [5.511, 6.49, 6.096], [4.658, 9.508, 11.332], [2.981, 2.583, 0.736], [3.948, 7.209, 2.062], [8.944, 9.277, 5.873], [6.77, 3.731, 3.294]]}}, "run_times": ["tight r²SCAN relaxation in our DFT code, 5 runs (98 to 102 atoms): 33 to 82 s each on 16 vCPUs (AMD EPYC).", "r²SCAN relaxations in our DFT code at a strain of each sign, 16 runs (98 to 102 atoms): 45 to 165 s each on 16 vCPUs (AMD EPYC)."]}